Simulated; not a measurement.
{"material": "amorphous Sb₄₄S₅₆", "nominal_atomic_percent": {"S": 56.0, "Sb": 44.0}, "how_its_cells_were_made": "A learned potential (a NEP) cooled 6 melts of about 100 atoms (starting temperature 1200 K) at 0.7 K/ps, under 0.3 GPa, and another, PET-MAD, annealed them. VASP, in r²SCAN+rVV10 without spin, then relaxed each glass's atoms and volume at 0 K. The melts were cooled under a load, which was chosen to bring six trial glasses near their measured densities. So fast a quench leaves more disorder than a real glass has, and the composition may really crystallise or unmix.", "cells": 6, "density": {"method": "The volume that VASP's r²SCAN+rVV10 gave after the learned potential's quench.", "known_error": "It was about 4% under the measured density in 32 chalcogenide glasses and films.", "g_per_cm3": 4.2}, "thermal_conductivity": {"method": "Calculated by the harmonic theory of Allen and Feldman, in r²SCAN+rVV10 without spin, by our plane-wave PAW DFT code. That relaxed each cell's atoms again at its volume, to 0.003 eV/Å, and found its force constants by perturbation theory, at 300 eV and Γ. They were interpolated to 4×4×4 wavevectors, with the long-ranged forces of the Born charges. A mode's diffusivity sums its couplings to the others by the heat flux, and we gave that sum's delta function a Gaussian's standard deviation of 0.45 to 0.46 meV, which is four spacings of the lower half of the modes. The modes have Bose–Einstein statistics, and the structure is frozen at every temperature. Anharmonicity, the long free paths of sound waves, any electrons' heat and a film's interfaces are left out.", "known_error": "It usually reads low, and it failed its check on changes. For about 35 chalcogenide glasses and films at room temperature, it gave a median of about 0.75 of the measured value, and 0.6 to 1.15 for eight in ten. Most bulk selenides read about 0.7, as did Ge₂Sb₂Te₅, the best-measured film, while one laboratory's films and two Te-rich glasses mostly read high. It followed the changes among bulk Ge–Ga–Se glasses, but among like tellurides it did worse than assuming none. Other temperatures are unchecked, and many such glasses soften or crystallise below 600 K.", "numerical_tests": "In tests on about ten chalcogenide cells, another k-point moved the value at 300 K by up to 4%, and the recommended 500 eV by about 1% at most. Leaving out the Born charges' forces lowered it by 2 to 6%. VASP's force constants, with our own sum, gave 7% more in one cell. Twice the atoms moved GeSe₂'s by −1 ± 3%.", "cautions": ["Some of these results are doubtful; see the notes after them."], "at_300_k_w_per_m_k": 0.207, "its_standard_error_over_the_cells": 0.005, "by_cell_at_300_k_w_per_m_k": {"1": 0.204, "2": 0.199, "3": 0.193, "4": 0.223, "5": 0.215, "6": 0.209}, "thermal_diffusivity_at_300_k_mm2_per_s": 0.152, "by_temperature_w_per_m_k": {"100 K": 0.163, "150 K": 0.185, "200 K": 0.197, "250 K": 0.203, "300 K": 0.207, "400 K": 0.211, "500 K": 0.213, "600 K": 0.214}, "notes_on_the_results": {"cautions": ["In cells 1, 5 and 6, some interpolated modes away from Γ are imaginary, and are left out."]}}, "minimum_thermal_conductivity": {"method": "Cahill and Pohl's formula, for comparison, with the speeds of sound from Voigt's averages of VASP's r²SCAN+rVV10 elastic constants. For those a learned potential proposed how the ions follow a strain.", "known_error": "It reads high. For about 35 chalcogenides, the value at 300 K was a median 1.3 times the measured one, and 1.1 to 2.1 for eight in ten. Such cells' Young's moduli average about 14% under the measured ones, so the speeds are probably a little low.", "longitudinal_and_transverse_speeds_km_per_s": [2.47, 1.36], "at_300_k_w_per_m_k": 0.31, "at_high_temperature_w_per_m_k": 0.31}, "thermodynamics": {"method": "Our harmonic sums over the same r²SCAN+rVV10 modes of our DFT code, at constant volume.", "known_error": "They weren't checked against measurements. They leave out anharmonicity, expansion, the glass transition and the configurational entropy.", "heat_capacity_j_per_g_k": {"100 K": 0.222, "150 K": 0.273, "200 K": 0.301, "250 K": 0.316, "300 K": 0.325, "400 K": 0.335, "500 K": 0.34, "600 K": 0.342}, "vibrational_entropy_at_300_k_j_per_k_and_mole_of_atoms": 37.9, "zero_point_energy_mev_per_atom": 30.9}, "vibrations": {"method": "Our sums over the same harmonic r²SCAN+rVV10 modes and Allen–Feldman diffusivities of our DFT code, with the cells pooled. A participation ratio is 1 where all atoms share a mode's energy equally.", "known_error": "They weren't checked against measurements. In four cells of various glasses, VASP's wavenumbers agreed within about 5 cm⁻¹ (root mean square). So small a cell describes the lowest band poorly, and overstates a localised mode's participation ratio.", "columns": ["per cent of the modes", "their mean diffusivity in mm²/s", "per cent of the conductivity at 300 K", "their mean participation ratio at Γ", "per cent of the infrared intensity at Γ, by the Born charges of every cell"], "by_wavenumber_per_cm": {"0 to 20": [1.7, 0.641, 7.8, 0.33, 0.2], "20 to 40": [6.9, 0.345, 16.9, 0.38, 1.0], "40 to 60": [9.4, 0.238, 15.8, 0.38, 1.6], "60 to 80": [9.2, 0.174, 11.2, 0.36, 2.3], "80 to 100": [8.4, 0.14, 8.1, 0.38, 3.2], "100 to 120": [8.0, 0.119, 6.6, 0.37, 4.3], "120 to 140": [7.0, 0.103, 5.0, 0.29, 6.0], "140 to 160": [6.1, 0.084, 3.5, 0.21, 6.3], "160 to 180": [4.6, 0.062, 1.9, 0.14, 6.1], "180 to 200": [1.4, 0.056, 0.5, 0.08, 3.6], "200 to 220": [1.4, 0.074, 0.7, 0.07, 4.1], "220 to 240": [2.9, 0.075, 1.4, 0.09, 9.6], "240 to 260": [3.8, 0.108, 2.6, 0.17, 13.0], "260 to 280": [6.6, 0.129, 5.3, 0.23, 16.1], "280 to 300": [7.1, 0.12, 5.2, 0.25, 10.6], "300 to 320": [6.7, 0.112, 4.4, 0.24, 6.3], "320 to 340": [5.8, 0.08, 2.7, 0.18, 3.8], "340 to 360": [2.5, 0.028, 0.4, 0.09, 1.3], "360 to 380": [0.3, 0.003, 0.0, 0.02, 0.3]}}, "dielectric_response": {"method": "Perturbation theory in r²SCAN+rVV10 by our DFT code, on one shifted k-point, with the ions' part from the harmonic modes at Γ. One soft mode can dominate that part in a cell, so these are medians over every cell.", "known_error": "These weren't checked against measurements, and defect levels in a quenched cell's gap can inflate them. In 99 chalcogenide cells the electronic constant was a median 6% above that of a method in VASP, and the static one 9%. In cells 2, 3, 5 and 6, the program warned that the k-points may be too few for this response.", "electronic_dielectric_constant": 9.23, "static_dielectric_constant": 25.4, "mean_born_charges_e": {"S": -2.22, "Sb": 2.82}}, "run_times": ["r²SCAN+rVV10 relaxation, perturbation theory with a field and Allen–Feldman sums in our DFT code, 6 runs (100 atoms): 603 to 743 s each on 16 vCPUs (AMD EPYC, Intel Xeon)."]}